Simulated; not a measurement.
{"series": "AlN with 4 B on cation sites, in a cell of 48 formula units, stress-free", "what_changes": "the dopants' arrangement", "about": "These values are gathered from the members' own records, and the series may have further members that aren't given here. A pair of members is compared in the methods that have both. The methods disagree on it if two put it in opposite orders, each by more than any stated margin, and it's otherwise too close to tell if one is within that margin. Signs are counted likewise. A percentage is null where the mean size is within the margin. Agreement between methods doesn't show that they're right.", "quantities": [{"quantity": "the rock salt phase's energy over the wurtzite phase's, in meV per formula unit", "methods_and_checks": ["DFT, from structures that the learned potential PET-MAD proposed. Each semilocal functional has its own relaxations, and any other method is a single point on those of r²SCAN+rVV10. Rock salt's cations are always quasi-random. The nearest checks against measurements follow, for r²SCAN+rVV10. The dopant's share past which rock salt is lower than wurtzite, against where it first appears in films: 33% off on 4 values (mark 25%). This missed our marks. It's 49% against 35 to 40% in AlScN, 37% against 58% in ZnMgO, and 19% against 30% in AlCrN."], "members": [{"member": "in quasi-random arrangement 1", "r²SCAN+rVV10": 377.7, "r²SCAN": 410.6, "PBEsol": 299.3, "LDA": 292.6, "HSE06": 371.5}, {"member": "in quasi-random arrangement 2", "r²SCAN+rVV10": 378.7, "r²SCAN": 411.7, "PBEsol": 299.8, "LDA": 292.7, "HSE06": 371.9}, {"member": "in quasi-random arrangement 3", "r²SCAN+rVV10": 366.9, "r²SCAN": 399.9, "PBEsol": 288.6, "LDA": 281.6, "HSE06": 360.1}, {"member": "in quasi-random arrangement 4", "r²SCAN+rVV10": 365.8, "r²SCAN": 399.2, "PBEsol": 287.0, "LDA": 279.6, "HSE06": 358.9}, {"member": "filling adjacent basal planes in turn", "r²SCAN+rVV10": 373.1, "r²SCAN": 407.0, "PBEsol": 291.4, "LDA": 283.6, "HSE06": 366.0}, {"member": "confined to every second basal plane", "r²SCAN+rVV10": 378.7, "r²SCAN": 411.7, "PBEsol": 300.1, "LDA": 293.3, "HSE06": 372.6}, {"member": "filling whole columns along c", "r²SCAN+rVV10": 388.7, "r²SCAN": 421.5, "PBEsol": 310.9, "LDA": 304.3, "HSE06": 383.4}], "agreement": {"margin": 2.0, "all methods": {"on_each_member's_sign": {"agree": 7, "disagree": 0}, "on_each_pair's_order": {"agree": 16, "disagree": 0, "too_close_to_tell": 5}}, "r²SCAN against r²SCAN+rVV10": {"on_each_member's_sign": {"agree": 7, "disagree": 0}, "on_each_pair's_order": {"agree": 17, "disagree": 0, "too_close_to_tell": 4}, "mean_difference": 33.1, "mean_absolute_difference_as_percent_of_the_mean_size": 8.8, "mean_absolute_difference_in_changes_between_members_as_percent_of_their_mean_size": 4.4}, "PBEsol against r²SCAN+rVV10": {"on_each_member's_sign": {"agree": 7, "disagree": 0}, "on_each_pair's_order": {"agree": 17, "disagree": 0, "too_close_to_tell": 4}, "mean_difference": -78.9, "mean_absolute_difference_as_percent_of_the_mean_size": 21.0, "mean_absolute_difference_in_changes_between_members_as_percent_of_their_mean_size": 13.6}, "LDA against r²SCAN+rVV10": {"on_each_member's_sign": {"agree": 7, "disagree": 0}, "on_each_pair's_order": {"agree": 16, "disagree": 0, "too_close_to_tell": 5}, "mean_difference": -86.0, "mean_absolute_difference_as_percent_of_the_mean_size": 22.9, "mean_absolute_difference_in_changes_between_members_as_percent_of_their_mean_size": 18.6}, "HSE06 against r²SCAN+rVV10": {"on_each_member's_sign": {"agree": 7, "disagree": 0}, "on_each_pair's_order": {"agree": 17, "disagree": 0, "too_close_to_tell": 4}, "mean_difference": -6.46, "mean_absolute_difference_as_percent_of_the_mean_size": 1.7, "mean_absolute_difference_in_changes_between_members_as_percent_of_their_mean_size": 7.8}}}, {"quantity": "the wurtzite phase's gap, in eV", "methods_and_checks": ["DFT, from structures that the learned potential PET-MAD proposed. Each semilocal functional has its own relaxations, and any other method is a single point on those of r²SCAN+rVV10. The gap counts a defect's level. The nearest checks against measurements follow. The HSE06 gap, against AlScN, AlBN, AlYN and ZnMgO films: 12% off on 13 values (mark 10%); the changes are 39% off; 7 of 8 go the right way. This missed our marks."], "members": [{"member": "in quasi-random arrangement 1", "r²SCAN+rVV10": 4.94, "r²SCAN": 4.95, "PBEsol": 4.16, "LDA": 4.45, "HSE06": 5.69}, {"member": "in quasi-random arrangement 2", "r²SCAN+rVV10": 4.96, "r²SCAN": 4.97, "PBEsol": 4.19, "LDA": 4.49, "HSE06": 5.72}, {"member": "in quasi-random arrangement 3", "r²SCAN+rVV10": 4.97, "r²SCAN": 4.98, "PBEsol": 4.19, "LDA": 4.49, "HSE06": 5.72}, {"member": "in quasi-random arrangement 4", "r²SCAN+rVV10": 4.95, "r²SCAN": 4.96, "PBEsol": 4.18, "LDA": 4.47, "HSE06": 5.7}, {"member": "filling adjacent basal planes in turn", "r²SCAN+rVV10": 4.23, "r²SCAN": 4.22, "PBEsol": 3.55, "LDA": 3.71, "HSE06": 4.97}, {"member": "confined to every second basal plane", "r²SCAN+rVV10": 4.94, "r²SCAN": 4.95, "PBEsol": 4.17, "LDA": 4.45, "HSE06": 5.7}, {"member": "filling whole columns along c", "r²SCAN+rVV10": 5.0, "r²SCAN": 5.01, "PBEsol": 4.23, "LDA": 4.53, "HSE06": 5.75}], "agreement": {"margin": 0.03, "all methods": {"on_each_member's_sign": {"agree": 7, "disagree": 0}, "on_each_pair's_order": {"agree": 9, "disagree": 0, "too_close_to_tell": 12}}, "r²SCAN against r²SCAN+rVV10": {"on_each_member's_sign": {"agree": 7, "disagree": 0}, "on_each_pair's_order": {"agree": 10, "disagree": 0, "too_close_to_tell": 11}, "mean_difference": 0.00714, "mean_absolute_difference_as_percent_of_the_mean_size": 0.2, "mean_absolute_difference_in_changes_between_members_as_percent_of_their_mean_size": 2.5}, "PBEsol against r²SCAN+rVV10": {"on_each_member's_sign": {"agree": 7, "disagree": 0}, "on_each_pair's_order": {"agree": 10, "disagree": 0, "too_close_to_tell": 11}, "mean_difference": -0.76, "mean_absolute_difference_as_percent_of_the_mean_size": 15.7, "mean_absolute_difference_in_changes_between_members_as_percent_of_their_mean_size": 13.4}, "LDA against r²SCAN+rVV10": {"on_each_member's_sign": {"agree": 7, "disagree": 0}, "on_each_pair's_order": {"agree": 10, "disagree": 0, "too_close_to_tell": 11}, "mean_difference": -0.486, "mean_absolute_difference_as_percent_of_the_mean_size": 10.0, "mean_absolute_difference_in_changes_between_members_as_percent_of_their_mean_size": 8.4}, "HSE06 against r²SCAN+rVV10": {"on_each_member's_sign": {"agree": 7, "disagree": 0}, "on_each_pair's_order": {"agree": 9, "disagree": 0, "too_close_to_tell": 12}, "mean_difference": 0.751, "mean_absolute_difference_as_percent_of_the_mean_size": 15.5, "mean_absolute_difference_in_changes_between_members_as_percent_of_their_mean_size": 3.3}}}, {"quantity": "the barrier to uniform reversal by the layered hexagonal structure, in meV per formula unit", "methods_and_checks": ["DFT, from structures that the learned potential PET-MAD proposed. Each semilocal functional has its own relaxations, and any other method is a single point on those of r²SCAN+rVV10. A barrier is its top over the starting state, so it leaves out the larger climb from any lower structure on the way. Barriers have no measured values. The nearest checks against measurements follow, for r²SCAN+rVV10. The steepest slope of a uniform reversal's energy against its polarisation, in stress-free cells, against alloy films' coercive fields: 4.0 times as large on 9 values (mark 50%). This missed our marks. In clamped AlScN it's 6 times. Films switch by nuclei and moving walls. That slope's relative changes, against those of coercive fields: the changes are 39% off; 12 of 14 go the right way. This met our marks."], "members": [{"member": "in quasi-random arrangement 1", "r²SCAN+rVV10": 271.2, "r²SCAN": 278.1, "PBEsol": 243.7, "LDA": 245.9, "HSE06": 271.2}, {"member": "in quasi-random arrangement 2", "r²SCAN+rVV10": 282.4, "r²SCAN": 289.5, "PBEsol": 253.9, "LDA": 255.9, "HSE06": 282.7}, {"member": "in quasi-random arrangement 3", "r²SCAN+rVV10": 280.1, "r²SCAN": 287.2, "PBEsol": 251.7, "LDA": 253.7, "HSE06": 280.2}, {"member": "in quasi-random arrangement 4", "r²SCAN+rVV10": 278.7, "r²SCAN": 285.7, "PBEsol": 250.5, "LDA": 252.6, "HSE06": 278.8}, {"member": "filling adjacent basal planes in turn", "r²SCAN+rVV10": 289.1, "r²SCAN": 296.5, "PBEsol": 255.3, "LDA": 256.8, "HSE06": 287.1}, {"member": "confined to every second basal plane", "r²SCAN+rVV10": 263.9, "r²SCAN": 270.7, "PBEsol": 236.3, "LDA": 238.6, "HSE06": 262.9}, {"member": "filling whole columns along c", "r²SCAN+rVV10": 319.6, "r²SCAN": 328.3, "PBEsol": 285.5, "LDA": 286.2, "HSE06": 321.3}], "agreement": {"margin": 2.0, "all methods": {"on_each_member's_sign": {"agree": 7, "disagree": 0}, "on_each_pair's_order": {"agree": 19, "disagree": 0, "too_close_to_tell": 2}}, "r²SCAN against r²SCAN+rVV10": {"on_each_member's_sign": {"agree": 7, "disagree": 0}, "on_each_pair's_order": {"agree": 20, "disagree": 0, "too_close_to_tell": 1}, "mean_difference": 7.29, "mean_absolute_difference_as_percent_of_the_mean_size": 2.6, "mean_absolute_difference_in_changes_between_members_as_percent_of_their_mean_size": 3.3}, "PBEsol against r²SCAN+rVV10": {"on_each_member's_sign": {"agree": 7, "disagree": 0}, "on_each_pair's_order": {"agree": 19, "disagree": 0, "too_close_to_tell": 2}, "mean_difference": -29.7, "mean_absolute_difference_as_percent_of_the_mean_size": 10.5, "mean_absolute_difference_in_changes_between_members_as_percent_of_their_mean_size": 15.7}, "LDA against r²SCAN+rVV10": {"on_each_member's_sign": {"agree": 7, "disagree": 0}, "on_each_pair's_order": {"agree": 19, "disagree": 0, "too_close_to_tell": 2}, "mean_difference": -27.9, "mean_absolute_difference_as_percent_of_the_mean_size": 9.8, "mean_absolute_difference_in_changes_between_members_as_percent_of_their_mean_size": 18.7}, "HSE06 against r²SCAN+rVV10": {"on_each_member's_sign": {"agree": 7, "disagree": 0}, "on_each_pair's_order": {"agree": 20, "disagree": 0, "too_close_to_tell": 1}, "mean_difference": -0.114, "mean_absolute_difference_as_percent_of_the_mean_size": 0.3, "mean_absolute_difference_in_changes_between_members_as_percent_of_their_mean_size": 6.7}}}, {"quantity": "the barrier on the lowest free path found, in meV per formula unit", "methods_and_checks": ["DFT, from structures that the learned potential PET-MAD proposed. Each semilocal functional has its own relaxations, and any other method is a single point on those of r²SCAN+rVV10. A barrier is its top over the starting state, so it leaves out the larger climb from any lower structure on the way. On a free path the rows of atoms needn't reverse in step, so its barrier depends on the cell's size. The main method is r²SCAN+rVV10. The other methods have only the saddle that is highest in the main one. Barriers have no measured values. The nearest checks against measurements follow, for r²SCAN+rVV10. The steepest slope of a uniform reversal's energy against its polarisation, in stress-free cells, against alloy films' coercive fields: 4.0 times as large on 9 values (mark 50%). This missed our marks. In clamped AlScN it's 6 times. Films switch by nuclei and moving walls. That slope's relative changes, against those of coercive fields: the changes are 39% off; 12 of 14 go the right way. This met our marks."], "members": [{"member": "in quasi-random arrangement 1", "r²SCAN+rVV10": 85.0, "r²SCAN": 81.2, "PBEsol": 83.5, "LDA": 87.0, "HSE06": 81.9}, {"member": "in quasi-random arrangement 2", "r²SCAN+rVV10": 83.9, "r²SCAN": 80.5, "PBEsol": 81.7, "LDA": 85.1, "HSE06": 80.8}, {"member": "in quasi-random arrangement 3", "r²SCAN+rVV10": 87.5, "r²SCAN": 84.0, "PBEsol": 85.9, "LDA": 89.4, "HSE06": 84.9}, {"member": "in quasi-random arrangement 4", "r²SCAN+rVV10": 82.1, "r²SCAN": 78.7, "PBEsol": 79.7, "LDA": 83.1, "HSE06": 79.0}, {"member": "filling adjacent basal planes in turn", "r²SCAN+rVV10": 88.1, "r²SCAN": 82.7, "PBEsol": 88.7, "LDA": 93.5, "HSE06": 84.0}, {"member": "confined to every second basal plane", "r²SCAN+rVV10": 85.0, "r²SCAN": 81.2, "PBEsol": 84.0, "LDA": 87.7, "HSE06": 82.2}, {"member": "filling whole columns along c", "r²SCAN+rVV10": 86.6, "r²SCAN": 83.9, "PBEsol": 84.0, "LDA": 87.2, "HSE06": 84.3}], "agreement": {"margin": 2.0, "all methods": {"on_each_member's_sign": {"agree": 7, "disagree": 0}, "on_each_pair's_order": {"agree": 9, "disagree": 0, "too_close_to_tell": 12}}, "r²SCAN against r²SCAN+rVV10": {"on_each_member's_sign": {"agree": 7, "disagree": 0}, "on_each_pair's_order": {"agree": 10, "disagree": 0, "too_close_to_tell": 11}, "mean_difference": -3.71, "mean_absolute_difference_as_percent_of_the_mean_size": 4.3, "mean_absolute_difference_in_changes_between_members_as_percent_of_their_mean_size": 34.7}, "PBEsol against r²SCAN+rVV10": {"on_each_member's_sign": {"agree": 7, "disagree": 0}, "on_each_pair's_order": {"agree": 11, "disagree": 0, "too_close_to_tell": 10}, "mean_difference": -1.53, "mean_absolute_difference_as_percent_of_the_mean_size": 2.0, "mean_absolute_difference_in_changes_between_members_as_percent_of_their_mean_size": 48.9}, "LDA against r²SCAN+rVV10": {"on_each_member's_sign": {"agree": 7, "disagree": 0}, "on_each_pair's_order": {"agree": 11, "disagree": 0, "too_close_to_tell": 10}, "mean_difference": 2.11, "mean_absolute_difference_as_percent_of_the_mean_size": 2.5, "mean_absolute_difference_in_changes_between_members_as_percent_of_their_mean_size": 69.4}, "HSE06 against r²SCAN+rVV10": {"on_each_member's_sign": {"agree": 7, "disagree": 0}, "on_each_pair's_order": {"agree": 11, "disagree": 0, "too_close_to_tell": 10}, "mean_difference": -3.01, "mean_absolute_difference_as_percent_of_the_mean_size": 3.5, "mean_absolute_difference_in_changes_between_members_as_percent_of_their_mean_size": 25.0}}}, {"quantity": "the polarisation that reverses by the layered hexagonal structure, in μC/cm²", "methods_and_checks": ["DFT, from structures that the learned potential PET-MAD proposed. Each semilocal functional has its own relaxations, and any other method is a single point on those of r²SCAN+rVV10. The nearest checks against measurements follow, for r²SCAN+rVV10. The polarisation, against the remanent one of AlScN, AlBN, AlYN, AlGdN, GaScN and ZnMgO films: 7% off on 15 values (mark 10%); the changes are 37% off; 6 of 6 go the right way. This met our marks."], "members": [{"member": "in quasi-random arrangement 1", "r²SCAN+rVV10": 138.9, "r²SCAN": 138.6, "PBEsol": 137.7, "LDA": 139.9}, {"member": "in quasi-random arrangement 2", "r²SCAN+rVV10": 139.1, "r²SCAN": 138.8, "PBEsol": 138.0, "LDA": 140.2}, {"member": "in quasi-random arrangement 3", "r²SCAN+rVV10": 139.1, "r²SCAN": 138.9, "PBEsol": 138.0, "LDA": 140.2}, {"member": "in quasi-random arrangement 4", "r²SCAN+rVV10": 139.2, "r²SCAN": 138.9, "PBEsol": 138.0, "LDA": 140.3}, {"member": "filling adjacent basal planes in turn", "r²SCAN+rVV10": 139.6, "r²SCAN": 139.4, "PBEsol": 138.5, "LDA": 140.8}, {"member": "confined to every second basal plane", "r²SCAN+rVV10": 139.2, "r²SCAN": 138.9, "PBEsol": 138.0, "LDA": 140.2}, {"member": "filling whole columns along c", "r²SCAN+rVV10": 138.5, "r²SCAN": 138.2, "PBEsol": 137.3, "LDA": 139.5}], "agreement": {"margin": 0.3, "all methods": {"on_each_member's_sign": {"agree": 7, "disagree": 0}, "on_each_pair's_order": {"agree": 11, "disagree": 0, "too_close_to_tell": 10}}, "r²SCAN against r²SCAN+rVV10": {"on_each_member's_sign": {"agree": 7, "disagree": 0}, "on_each_pair's_order": {"agree": 11, "disagree": 0, "too_close_to_tell": 10}, "mean_difference": -0.271, "mean_absolute_difference_as_percent_of_the_mean_size": 0.2, "mean_absolute_difference_in_changes_between_members_as_percent_of_their_mean_size": 12.5}, "PBEsol against r²SCAN+rVV10": {"on_each_member's_sign": {"agree": 7, "disagree": 0}, "on_each_pair's_order": {"agree": 11, "disagree": 0, "too_close_to_tell": 10}, "mean_difference": -1.16, "mean_absolute_difference_as_percent_of_the_mean_size": 0.8, "mean_absolute_difference_in_changes_between_members_as_percent_of_their_mean_size": 15.0}, "LDA against r²SCAN+rVV10": {"on_each_member's_sign": {"agree": 7, "disagree": 0}, "on_each_pair's_order": {"agree": 11, "disagree": 0, "too_close_to_tell": 10}, "mean_difference": 1.07, "mean_absolute_difference_as_percent_of_the_mean_size": 0.8, "mean_absolute_difference_in_changes_between_members_as_percent_of_their_mean_size": 22.5}}}]}